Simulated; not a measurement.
{"material": "Fm-3m BaF₂(111) on P6₃/mmc Ti(0001)", "what": "A dielectric film's permittivity, and the inverse capacitance of its ideal interface, calculated in r²SCAN+rVV10", "check_against_measurements": "The interface capacitance from this method failed its check against measurements, so it is only an ideal, abrupt interface's and shouldn't be taken for a real device's. On six measured capacitors it did worse than guessing, being about 60 m²/F too low for two of amorphous Al₂O₃, for which sapphire stood in, and from 7 too low to 9 too high for the others. The permittivities were far better than guessing, but also missed the bars that were set beforehand: the static one through a few crystals with soft modes, and the electronic one narrowly.", "cell": {"method": "Both lattices are from r²SCAN+rVV10 in VASP, and the electrode is strained to fit the film. This is the pair's smallest fit, whose faces needn't be those that would grow. The learned potential PET-MAD, with D3's dispersion, relaxed 32 placings and chose the endings and how the two lie. r²SCAN+rVV10 in our DFT code then relaxed the stack to 0.01 eV/Å, within any symmetry that it nearly had, and with the electrode's last 3 Å held where that potential left it. The DFT runs have no spin. It wasn't searched for unstable modes, and nothing tests whether the two would react.", "film": {"bulk_lattice_lengths_A": [6.155, 6.155, 6.155], "atoms": 54, "thickness_between_outer_atoms_A": 19.6, "plane_at_the_interface_before_relaxing": "3 F"}, "electrode": {"bulk_lattice_lengths_A": [2.93, 2.93, 4.638], "atoms": 35, "thickness_between_outer_atoms_A": 9.8, "plane_at_the_interface_before_relaxing": "7 Ti", "strain_in_the_plane": "−2.8% and −2.8%"}, "shortest_distance_across": "2.03 Å, from the electrode's Ti to the film's F"}, "definitions": "The permittivity is along the film's normal. For a film of thickness t, 1/C per area is t/(ε ε₀) plus this one interface's inverse capacitance, and a capacitor's other interface adds its own. t counts from where the film would begin if all its atoms had the density of its middle, and each Å by which that plane is moved into the film adds 11.29/ε m²/F. A negative value only means that the film acts thinner than t. The added oxide thickness is the same quantity in Å of SiO₂. The electrode's imperfect screening is included. A small part of that, the Fermi level's rise within its bands, was worked out from its levels outside the program. Here t counts from 1.21 Å above the electrode's highest atom. Our DFT code's own output counts t from the input's dielectric_boundary, midway between the two sides, and lacks that small part, so it prints another value.", "with_relaxed_ions": {"method": "r²SCAN+rVV10, on 4×4 k-points with 0.15 eV of Gaussian smearing. A charged sheet over the film draws in 3×10¹² electrons per cm², and the values come from a straight line through the potential's change in the film. The ions relax in its field, at 0 K, with the film free along its normal and in shear but clamped in its plane. Constant forces cancel those that the first relaxation left.", "program": "Our DFT code (PAW, 500 eV)", "known_error": "The permittivity was a median of 4% from measurements at room temperature, on 39 crystals, but four of the five measured above 30 came out 18 to 110% too high. The inverse capacitance failed its check, and in trials on about 40 stacks a thicker film, a tighter relaxation or an electrode's finer k-mesh moved it by up to 0.8 m²/F, but for one that then fell into another structure.", "errors_from_the_lines_bend_and_any_leak_alone": {"permittivity": 0.01, "inverse_capacitance_m2_per_F": 0.02}, "static_permittivity": 7.4, "inverse_interface_capacitance_m2_per_F": -1.2, "added_oxide_thickness_A": -0.4}, "with_frozen_ions": {"method": "r²SCAN+rVV10, on 4×4 k-points with 0.15 eV of Gaussian smearing. A charged sheet over the film draws in 3×10¹² electrons per cm², and the values come from a straight line through the potential's change in the film. The ions are frozen.", "program": "Our DFT code (PAW, 500 eV)", "known_error": "The permittivity was 5% too high on average, against 36 measured crystals. This inverse capacitance wasn't compared with measurements. A k-mesh twice as fine moved it by up to 0.3 m²/F on ten electrodes. VASP repeated it within 0.5 on five of the six stacks that had a value in both codes.", "errors_from_the_lines_bend_and_any_leak_alone": {"permittivity": 0.005, "inverse_capacitance_m2_per_F": 0.1}, "electronic_permittivity": 2.3, "inverse_interface_capacitance_m2_per_F": -2.9, "added_oxide_thickness_A": -1.0}, "bulk_crystal": {"method": "The dielectric response of the film's bulk crystal in r²SCAN+rVV10, along the film's normal, at 0 K and in a fixed cell", "program": "our DFT code", "known_error": "Against measurements, the electronic value was 5% too high on average (41 crystals). The static one was a median of 5% off (43), but up to 60% too high where a mode is soft, and over three times too high in rutile.", "pressure_at_this_lattice_GPa": 0.2, "static_permittivity": 7.33, "electronic_permittivity": 2.3}, "structure": {"about": "As relaxed above. The first 54 atoms are the film's.", "cell_in_the_plane_A": [[0.0, 7.539], [-6.529, -3.769]], "symbols": "F Ba F F Ba F F Ba F F Ba F F Ba F F Ba F F Ba F F Ba F F Ba F F Ba F F Ba F F Ba F F Ba F F Ba F F Ba F F Ba F F Ba F F Ba F Ti Ti Ti Ti Ti Ti Ti Ti Ti Ti Ti Ti Ti Ti Ti Ti Ti Ti Ti Ti Ti Ti Ti Ti Ti Ti Ti Ti Ti Ti Ti Ti Ti Ti Ti", "positions_A": "-4.34 -0.01 37.35; -2.17 1.25 36.55; -4.34 2.51 35.64; -2.17 1.25 33.92; -4.34 2.51 33.00; -4.34 -0.01 32.11; -4.34 2.51 30.33; -4.34 -0.01 29.44; -2.17 1.25 28.54; -4.34 0.00 26.77; -2.16 1.24 25.88; -4.34 2.51 25.00; -2.16 1.24 23.20; -4.34 2.51 22.35; -4.37 0.01 21.41; -4.34 2.51 19.67; -4.42 0.07 18.73; -2.10 0.90 17.76; -6.52 3.76 37.35; -4.34 5.02 36.55; 0.01 2.51 35.64; -4.34 -2.52 33.92; 0.01 2.51 33.00; 0.01 -0.01 32.11; -6.52 -1.26 30.33; 0.01 -0.01 29.44; -4.34 -2.52 28.54; 0.01 -0.01 26.77; -4.34 5.02 25.88; -6.52 -1.26 24.98; -4.34 5.02 23.20; 0.01 2.51 22.32; -6.49 3.78 21.41; 0.01 2.51 19.63; -6.41 3.79 18.73; -4.07 -2.29 17.76; -2.17 3.76 37.35; 0.01 5.02 36.55; -2.17 6.28 35.64; -6.52 1.25 33.92; -2.17 -1.26 33.00; -2.17 3.76 32.11; -2.17 6.28 30.33; -2.17 3.76 29.44; -6.52 1.25 28.54; -2.17 3.76 26.77; -6.53 1.25 25.88; -2.17 6.28 24.98; -6.53 1.25 23.20; -2.17 6.28 22.27; -2.17 3.73 21.41; -2.17 -1.26 19.67; -2.20 3.66 18.73; -0.32 5.14 17.76; -6.52 -1.26 6.00; -4.96 -0.72 8.21; -6.52 -1.26 10.58; -4.91 -0.80 12.90; -6.52 -1.26 15.05; -1.86 0.35 6.00; -0.30 0.89 8.21; -1.90 0.31 10.68; -0.39 0.88 12.90; -1.94 0.58 15.77; -5.59 3.58 6.00; -4.03 4.12 8.21; -5.56 3.60 10.59; -4.08 4.15 13.00; -5.78 3.56 15.08; -3.72 -1.80 6.00; -2.17 6.28 8.21; -3.66 -1.82 10.68; -2.17 6.28 13.37; -3.88 -1.98 15.77; -0.92 5.20 6.00; -5.90 1.97 8.21; -0.93 5.26 10.68; -5.90 1.91 13.00; -0.69 5.16 15.77; -4.65 0.89 6.00; -3.10 1.43 8.21; -4.68 0.90 10.59; -3.05 1.45 13.00; -4.53 0.74 15.08; -2.79 3.05 6.00; -1.23 3.58 8.21; -2.79 3.02 10.59; -1.20 3.67 12.90; -2.72 3.22 15.08"}, "run_times": ["structure search with the learned potential PET-MAD and D3 (89 atoms): 145 s on 16 vCPUs (AMD EPYC).", "r²SCAN+rVV10 relaxation of the stack in our DFT code (89 atoms): 303 s on 16 vCPUs (AMD EPYC).", "r²SCAN+rVV10 gating of the stack with frozen ions in our DFT code (89 atoms): 247 s on 16 vCPUs (Intel Xeon).", "r²SCAN+rVV10 gating of the stack with relaxed ions in our DFT code (89 atoms): 752 s on 16 vCPUs (AMD EPYC).", "r²SCAN+rVV10 dielectric response of the bulk crystal in our DFT code (3 atoms): 16 s on 16 vCPUs (AMD EPYC)."]}